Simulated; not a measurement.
{"formula": "Dy2OS2", "space_group": "Pnma", "property": "point defect", "of": {"defect": "interstitial O"}, "method": {"name": "HSE06 supercell at one k-point, with the atoms held where r²SCAN left them after a search in PBEsol, and corrected for its size", "program": "VASP 6.6.1, with our DFT code for the band gap and the permittivities, and pydefect 0.10.1 for the correction"}, "notes": ["Charges from 0 to −2 were calculated, in a supercell of 80 atoms whose images lie 10.1 Å apart. There, at one mean-value k-point, away from Γ, VASP relaxed nine defect structures with PBEsol, and then, with r²SCAN, the best at each charge that the defect held. A relaxation stops, often at its first step in the second functional, once it is predicted to gain under 4 meV more in the first or 8 meV in the second, and that gain is counted. One that runs out of steps may have up to 50 meV left. The size correction (after Kumagai and Oba) uses a static permittivity of 15.3 to 18.1 by axis.", "Only its likeliest places were calculated, so a lower one may have been missed. Only the nearest neighbours are listed, so longer bonds may be left out.", "The remaining notes are on the crystal's structure and ground state.", "Dy is calculated as trivalent, with its 4f electrons held in the core, so their moment and levels are left out. Its PAW file is pslibrary's, regenerated with an added f projector that was set by agreement with VASP.", "The gap in r²SCAN is usually too narrow, but the 4f levels that are left out, above all Pr's and Tb's, can really lie inside a wide gap, and make the real one narrower still."], "caution": "Some of these results are doubtful; see the notes after them.", "structure": {"cell": {"a": 15.536, "b": 3.796, "c": 6.727}, "sites": [["Dy", "4c", 0.0408, 0.25, 0.2054], ["Dy", "4c", 0.1645, 0.25, 0.7557], ["O", "4c", 0.0307, 0.25, 0.8689], ["S", "4c", 0.3187, 0.25, 0.5454], ["S", "4c", 0.4004, 0.25, 0.0133]], "relaxed_in": "r²SCAN", "starting_structure": "a measured one from the Crystallography Open Database"}, "values": {"host_band_gap_eV": 3.13, "stable_charges": [0, -2], "further_charges_may_be_stable": true, "transition_levels": [{"charges": "0/-2", "above_valence_band_eV": 2.19, "below_conduction_band_eV": 0.94}]}, "ground_state": {"method": "r²SCAN", "program": "our DFT code", "energy_above_hull_meV_per_atom": 12, "magnetic_order_without_4f_moments": "none"}, "notes_on_the_results": {"notes": ["VASP then ran HSE06 on four of the defect's structures and on the perfect cell, with the atoms held. Those are the states that were stable in r²SCAN or might become so, and the hybrid hasn't tested any other charge. The valence-band top is the perfect cell's highest level, moved by r²SCAN's step from its k-point to the true top, and the gap of 3.1 eV is HSE06's by our DFT code. The 4f electrons of Dy are held in the core, so any band edge, level or trapping that they would bring is left out.", "As the Fermi level rises through the gap, the defect's charge goes from 0 to −2. (0/−2) lies 2.19 eV above the valence-band top and 0.94 eV below the conduction-band bottom. It takes more than one electron at once (negative U), and there the charge −1 lies 0.53 eV higher. No positive state was found to be stable in the gap.", "Counting from the valence-band top, the study from r²SCAN's energies, in the same gap, has (0/−2) at 2.10 eV.", "At a charge of −2, it has 4 Dy at 2.33 to 2.55 Å and 1 S at 2.69 Å. At a charge of 0, it has 1 S at 1.78 Å, and one S atom has moved 0.8 Å away from it.", "No run was made at a positive charge, since the search stops where PBEsol shows no level of the defect's own for more holes, so such a state isn't ruled out.", "HSE06 often makes so wide a gap too narrow, by a few tenths of an eV or, in the widest, by over 2 eV, so levels may lie further from one edge or both than is given, and one just inside the true gap may be missed.", "Another form of this crystal is 3 meV per atom lower, so this one may be unstable to a distortion that this supercell can't hold."], "on_the_method": {"known_error": "This sort of defect wasn't checked systematically, but donors' levels deeper than 0.1 eV were 0.3 eV from measured ones on average, and anion vacancies' 0.5 eV."}}, "run_times": {"this_property": ["Our DFT code, r²SCAN single point (20 atoms, 24 k-points): 19 s on 4 vCPUs (Intel Xeon).", "Our DFT code, HSE06 single point (20 atoms, 24 k-points): 2.0 min on 16 vCPUs (AMD EPYC).", "Our DFT code, r²SCAN single point with band energies (20 atoms, 64 k-points, bands at 4 k-points): 28 s on 4 vCPUs (Intel Xeon).", "Our DFT code, r²SCAN DFPT Γ-point phonons, permittivity and Born charges with their ground state (20 atoms, 40 k-points, 384-point k-mesh for the field's response in a reduced basis): 12 min on 16 vCPUs (AMD EPYC).", "pydefect, finite-size charge corrections, 16 runs: 1 to 4 s each on 4 vCPUs, summing to 36 s.", "Its runs, timed or not, include those on the perfect crystal, and the semilocal search for the defect's structures."]}}